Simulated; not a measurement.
{"formula": "C7H9LiO9S", "space_group": "P-1", "property": "effective masses", "method": {"name": "r²SCAN+rVV10 without spin–orbit coupling or phonons, as the bare bands' conductivity masses, averaged over each edge's carriers at 300 K", "program": "The DFT code and BoltzTraP2 26.3.1"}, "notes": ["A carrier's mass is the harmonic mean over directions.", "The distance to the next band is the least at one k-point, among the states within 0.1 eV of the edge.", "Values are capped at 50 mₑ. A heavier mass is only rough, and the interpolation's noise can make it far too light.", "Coordinates of k are in the reciprocal axes of the conventional cell.", "The remaining notes are on the crystal's structure and ground state.", "In a crystal of molecules, the gap in r²SCAN+rVV10 was typically 35 to 45% narrower than by G₀W₀ in our tests."], "structure": {"cell": {"a": 6.388, "b": 8.286, "c": 10.566, "alpha": 99.52, "beta": 105.42, "gamma": 103.41}, "sites": [["Li", "2i", 0.1557, 0.4284, 0.2008], ["H", "2i", 0.0712, 0.6044, 0.4306], ["H", "2i", 0.1072, 0.1109, 0.1401], ["H", "2i", 0.126, 0.799, 0.0066], ["H", "2i", 0.117, 0.2488, 0.9742], ["H", "2i", 0.1173, 0.8287, 0.3273], ["H", "2i", 0.1772, 0.4482, 0.7931], ["H", "2i", 0.1806, 0.6062, 0.7279], ["H", "2i", 0.4002, 0.3296, 0.5932], ["H", "2i", 0.4134, 0.9382, 0.8578], ["C", "2i", 0.1889, 0.9095, 0.429], ["C", "2i", 0.224, 0.1636, 0.3318], ["C", "2i", 0.2135, 0.8354, 0.5379], ["C", "2i", 0.2555, 0.087, 0.449], ["C", "2i", 0.3081, 0.9396, 0.6706], ["C", "2i", 0.3482, 0.1919, 0.5791], ["C", "2i", 0.3743, 0.1177, 0.6891], ["O", "2i", 0.0371, 0.2336, 0.0407], ["O", "2i", 0.0809, 0.5055, 0.7397], ["O", "2i", 0.14, 0.0491, 0.2135], ["O", "2i", 0.1533, 0.6658, 0.5258], ["O", "2i", 0.2678, 0.3183, 0.3411], ["O", "2i", 0.2988, 0.3142, 0.8805], ["O", "2i", 0.3265, 0.8566, 0.7705], ["O", "2i", 0.332, 0.6053, 0.1514], ["O", "2i", 0.4336, 0.8472, 0.0548], ["S", "2i", 0.4853, 0.2555, 0.8522]], "relaxed_in": "r²SCAN+rVV10", "starting_structure": "a measured one from the Crystallography Open Database"}, "values": {"electron_mass_mₑ": 7.4, "electron_masses_by_direction_mₑ": {"along a": 2.5, "at 14° from b": "over 50", "at 2° from the normal to the ab plane": "over 50"}, "electron_density_of_states_mass_mₑ": 8.8, "effective_density_of_conduction_states_at_300_K_per_cm3": 6.5e+20, "conduction_bottom_at": "zone-boundary point k = (0, 0, 0.5)", "distance_to_the_next_conduction_band_eV": 0.72, "hole_mass_mₑ": 3.7, "hole_masses_by_direction_mₑ": {"along a": 1.2, "at 13° from b": "over 50", "normal to the ab plane": "over 50"}, "hole_density_of_states_mass_mₑ": 7.7, "effective_density_of_valence_states_at_300_K_per_cm3": 5.3e+20, "valence_top_at": "Γ", "distance_to_the_next_valence_band_eV": 0.8}, "ground_state": {"method": "r²SCAN+rVV10", "program": "dft", "energy_above_hull_meV_per_atom": 120, "magnetic_order": "none"}, "notes_on_the_results": {"notes": ["Electrons, whose edge lies at the zone-boundary point k = (0, 0, 0.5): 2.54 mₑ along a, 110 at 14° from b and 360 at 2° from the normal to the ab plane, with a harmonic mean of 7.40. Their density-of-states mass, with all bands and valleys, is 8.78 mₑ. At the edge's own wavevector, the next band lies 0.94 eV higher. Among the states within 0.1 eV of the edge, that vertical distance falls to about 0.72 eV.", "The valence band comes within 0.02 eV of its top at the zone-boundary point k = (0, 0, 0.5) too.", "Holes, whose edge lies at Γ: 1.25 mₑ along a, 320 at 13° from b and 5700 normal to the ab plane, with a harmonic mean of 3.73. Their band comes within 0.02 eV of that edge at the zone-boundary point k = (0, 0, 0.5), where the gap counts as direct. Their density-of-states mass, with all bands and valleys, is 7.66 mₑ. At the edge's own wavevector, the next band lies 0.96 eV lower. Among the states within 0.1 eV of the edge, that vertical distance falls to about 0.80 eV.", "The remaining notes are on the crystal's structure and ground state.", "Its volume ends 5% smaller than in the measured structure from which it began. The calculation leaves out thermal and zero-point expansion."], "on_the_method": {"known_error": "We have no test on crystals of molecules or on bands as narrow as its electrons' and holes', whose masses depend strongly on the functional, and whose real carriers often hop as small polarons."}}, "run_times": {"this_property": ["r²SCAN+rVV10 single point with band energies, 5 runs (54 atoms, 24 k-points): from 20 s (bands at 62 k-points) to 46 s (bands at 320 k-points) on 16 vCPUs (AMD EPYC), summing to 3.0 min.", "BoltzTraP2, band interpolation and Boltzmann transport (54 atoms, 3 bands, 585 irreducible k-points): 5 s on 4 vCPUs (Intel Xeon).", "Together these used 49 vCPU-minutes."]}}